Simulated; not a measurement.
{"material": "Zr₂Pd on ZnO(0001)", "family": "contacts to zinc oxide and gallium oxide", "design": {"semiconductor": "ZnO", "face": "(0001)", "contact": "Zr2Pd"}, "name": "Zr₂Pd on ZnO(0001)", "semiconductor": "ZnO", "semiconductor_face": "(0001)", "contact": "Zr2Pd", "contact_structure": "relaxed from COD 1522408", "contact_space_group": "I4/mmm", "spin": "none, so any magnetic order is left out", "terminating_element": null, "segregated_element": null, "method": "Periodic cells of alternating semiconductor and contact, each with two interfaces and its own orientation of the contact, which takes the strain. The learned potential PET-MAD chose each cell's endings and arrangement. Our DFT code then relaxed all but the semiconductor's middle in r²SCAN (PAW, 480 eV). A barrier joins r²SCAN's Fermi level to the bulk's HSE06 band edges through the electrostatic potential in that middle, with spin–orbit coupling in the valence edge. It is the named face's, and the interface energy is the mean of that face's and the opposite one's. The interface energy is against the bulk semiconductor and the strained contact, whose strain energy is the learned potential's, at the chemical potentials given, which are in the middle of any range that is left free, and against the pure element for any added atoms. That with no reservoir has each cell at the potentials that favour it least, of those that the two crystals allow. A relaxation has settled once its forces are under 0.12 eV/Å and the next step promises under 0.03 eV, or once they are under 0.35 eV/Å and two steps have gained under 0.03 eV.", "check_against_measurements": {"summary": "This method failed its comparison with measurements on such contacts. Against published electron barriers of 28 contacts on ZnO and β-Ga₂O₃, it was 0.57 eV off (root mean square), and 0.28 eV too low on average. The difference between two contacts was 0.75 eV off, which is worse than the 0.25 eV of predicting none, as it makes barriers vary with the metal far more than measured ones do. Compounds and interface energies are unchecked. That comparison came before the search was made to favour stoichiometric faces, and a rerun of most of its cases was still worse than predicting none. The calculated gaps of ZnO and β-Ga₂O₃ are only 2.50 and 4.19 eV, against a measured 3.35 (as quoted in Allen's thesis, University of Canterbury, 2008) and 4.88 (as quoted by Mock et al., Physical Review B 96, 245205, 2017), so hole barriers are probably too low. So these values are this method's, and aren't known to be a real contact's.", "properties": {}}, "notes": ["on this polar face the barrier is rough, as the potential's slope in the semiconductor's middle is followed in a straight line to the face", "every interface is clean and at 0 K; the search lets the outer 3 to 4 Å of each crystal mix, which for a reactive metal can take up most or all of the contact, as that may be only 11 Å thick", "the search is short and can miss the lowest arrangement, and the barriers have no image lowering or band bending", "the k-mesh is shifted to leave out the zone's centre, so states at a band's very edge aren't sampled; a negative barrier means that the Fermi level lies in the band, and its size is rough", "VASP supplied the band edges' small steps from the k-mesh to the true extrema, and the spin–orbit shift", "in choosing the cells, any more or less O than a stoichiometric face has was priced at whichever end of the semiconductor's range of chemical potentials favours it least", "the search could add or remove outer atoms, so the element that meets the contact needn't be the one that usually ends this face"], "caution": "Some of these results are doubtful; see the notes after them.", "electron_barrier_eV": -0.42, "hole_barrier_eV": 2.92, "hse06_band_gap_eV": 2.5, "interface_energy_J_per_m2": -4.09, "interface_energy_with_no_reservoir_J_per_m2": -2.06, "values_are": "means over the cells", "cells_without_a_result": 0, "barrier_standard_error_eV": 0.19, "barrier_standard_error_is": "from the 0.27 eV by which such a contact's cells usually scatter", "chemical_potentials_against_the_elements_eV": {"Zn": -1.64, "O": -1.64, "Zr": -0.38, "Pd": -0.75}, "cells": [{"contact_face": "(101)", "contact_strains_percent": [-0.8, -2.8], "area_angstrom2": 72.7, "formula": "O74Pd17Zn64Zr39", "electron_barrier_eV": -0.6, "hole_barrier_eV": 3.1, "interface_energy_J_per_m2": -4.24, "rough_electron_barrier_at_the_opposite_face_eV": 0.19, "depth_of_the_deepest_atom_whose_bonding_differs_from_the_bulks_angstrom": 5.4, "k_mesh": [4, 2, 1], "largest_force_eV_per_angstrom": 0.069, "relaxation_settled": true, "thickest_mixed_layer_angstrom": 3.8, "contact_atoms": 56, "contact_atoms_over_3.6_angstrom_from_the_semiconductors": 24, "structure_from_the_learned_potential": {"lattice_angstrom": [[6.478, 0.0, 0.0], [0.0, 11.219, 0.0], [-2.065, 3.664, 38.683]], "species": ["Zr", "Zr", "Zr", "Zr", "O", "Pd", "Pd", "Pd", "Pd", "Pd", "Zr", "Zr", "Zr", "Zr", "Zr", "O", "O", "O", "O", "O", "O", "O", "Zr", "Zr", "Zr", "O", "Zn", "Zn", "Zn", "Zn", "Zn", "Zn", "Zn", "Zn", "O", "O", "O", "O", "O", "O", "O", "O", "Zn", "Zn", "Zn", "Zn", "Zn", "Zn", "Zn", "Zn", "O", "O", "O", "O", "O", "O", "O", "O", "Zn", "Zn", "Zn", "Zn", "Zn", "Zn", "Zn", "Zn", "O", "O", "O", "O", "O", "O", "O", "O", "Zn", "Zn", "Zn", "Zn", "Zn", "Zn", "Zn", "Zn", "O", "O", "O", "O", "O", "O", "O", "O", "Zn", "Zn", "Zn", "Zn", "Zn", "Zn", "Zn", "Zn", "O", "O", "O", "O", "O", "O", "O", "O", "Zn", "Zn", "Zn", "Zn", "Zn", "Zn", "Zn", "Zn", "O", "O", "O", "O", "O", "O", "O", "O", "Zn", "Zn", "Zn", "Zn", "Zn", "Zn", "Zn", "Zn", "Zn", "Zn", "Zn", "O", "O", "O", "Zn", "Zn", "Zn", "Zn", "Zn", "O", "O", "Zr", "O", "O", "O", "O", "O", "Zr", "Zr", "O", "O", "Zr", "O", "Zr", "Zr", "O", "Zr", "O", "O", "O", "Pd", "Pd", "Pd", "Pd", "Zr", "Zr", "Zr", "Zr", "Zr", "Zr", "Zr", "Zr", "Pd", "Pd", "Pd", "Pd", "Zr", "Zr", "Zr", "Zr", "Zr", "Zr", "Zr", "Zr", "Pd", "Pd", "Pd", "Pd", "Zr", "Zr", "Zr", "Zr"], "cartesian_positions_angstrom": [[3.453, 10.632, -16.874], [5.153, 4.69, -16.741], [1.91, 4.76, -16.788], [0.264, 10.671, -16.584], [5.048, 9.602, -16.021], [3.632, 6.696, -15.951], [2.088, 1.603, -16.019], [5.006, 1.649, -16.045], [0.186, 6.597, -15.672], [1.784, 8.895, -15.314], [0.342, 3.075, -14.499], [4.331, 8.736, -14.229], [3.696, 3.223, -14.077], [2.171, 6.124, -13.65], [2.12, 0.225, -13.566], [3.951, 10.496, -13.293], [0.27, 10.321, -13.323], [2.504, 8.171, -13.204], [0.684, 1.65, -13.037], [3.483, 1.685, -12.802], [3.59, 4.925, -12.874], [5.275, 7.867, -12.703], [5.502, 5.805, -13.025], [5.355, 0.624, -12.55], [0.699, 8.579, -12.215], [0.842, 6.457, -12.202], [-0.417, 3.394, -11.744], [3.46, 1.059, -10.142], [5.136, 10.21, -10.133], [3.06, 8.266, -10.041], [1.539, 10.384, -10.156], [6.206, 1.585, -10.04], [5.294, 5.104, -10.05], [6.357, 7.852, -9.749], [3.265, 1.824, -8.305], [3.217, 7.527, -8.195], [4.88, 4.717, -8.207], [4.881, 10.253, -8.139], [6.465, 1.842, -8.156], [1.608, 4.667, -8.156], [1.628, 10.293, -8.144], [6.457, 7.472, -7.897], [1.654, 2.831, -7.638], [3.182, 5.602, -7.621], [4.825, 2.836, -7.582], [1.638, 8.437, -7.414], [3.256, 11.22, -7.492], [0.074, 5.531, -7.443], [0.01, -0.01, -7.458], [4.785, 8.411, -7.398], [0.002, 0.009, -5.515], [3.246, 11.229, -5.549], [1.63, 2.784, -5.614], [6.475, 5.59, -5.485], [4.849, 2.808, -5.608], [3.241, 5.611, -5.605], [1.626, 8.425, -5.482], [4.838, 8.421, -5.47], [4.858, 10.3, -4.88], [1.627, 10.303, -4.882], [6.482, 1.905, -4.919], [4.833, 4.67, -4.91], [3.236, 1.889, -4.909], [1.643, 4.646, -4.924], [6.473, 7.463, -4.893], [3.229, 7.434, -4.882], [4.858, 10.284, -2.929], [1.619, 10.284, -2.929], [6.478, 1.87, -2.929], [4.858, 4.675, -2.929], [3.239, 1.87, -2.929], [1.619, 4.675, -2.929], [6.478, 7.48, -2.929], [3.239, 7.48, -2.929], [0.0, 0.0, -2.296], [3.239, 11.219, -2.296], [1.619, 2.805, -2.296], [6.478, 5.61, -2.296], [4.858, 2.805, -2.296], [3.239, 5.61, -2.296], [1.619, 8.415, -2.296], [4.858, 8.415, -2.296], [0.0, 0.0, -0.316], [3.239, 11.219, -0.316], [1.619, 2.805, -0.316], [6.478, 5.61, -0.316], [4.858, 2.805, -0.316], [3.239, 5.61, -0.316], [1.619, 8.415, -0.316], [4.858, 8.415, -0.316], [4.858, 10.284, 0.316], [1.619, 10.284, 0.316], [6.478, 1.87, 0.316], [4.858, 4.675, 0.316], [3.239, 1.87, 0.316], [1.619, 4.675, 0.316], [6.478, 7.48, 0.316], [3.239, 7.48, 0.316], [4.858, 10.284, 2.296], [1.619, 10.284, 2.296], [6.478, 1.87, 2.296], [4.858, 4.675, 2.296], [3.239, 1.87, 2.296], [1.619, 4.675, 2.296], [6.478, 7.48, 2.296], [3.239, 7.48, 2.296], [0.0, 0.0, 2.929], [3.239, 11.219, 2.929], [1.619, 2.805, 2.929], [6.478, 5.61, 2.929], [4.858, 2.805, 2.929], [3.239, 5.61, 2.929], [1.619, 8.415, 2.929], [4.858, 8.415, 2.929], [-0.027, -0.03, 4.955], [3.238, 11.229, 4.917], [1.689, 2.804, 4.91], [6.461, 5.639, 4.905], [4.86, 2.843, 4.926], [3.245, 5.576, 4.893], [1.624, 8.388, 4.937], [4.787, 8.428, 4.996], [4.791, 10.29, 5.716], [1.644, 10.271, 5.555], [6.511, 1.92, 5.41], [4.84, 4.717, 5.728], [3.274, 1.864, 5.591], [1.603, 4.667, 5.498], [6.439, 7.509, 5.327], [3.181, 7.373, 5.658], [0.186, 11.189, 7.499], [4.097, 8.151, 7.846], [2.174, 9.658, 7.899], [0.169, 1.938, 7.418], [1.442, 4.75, 7.467], [3.458, 1.915, 7.661], [5.03, 3.127, 7.727], [4.22, 11.275, 8.046], [6.057, 5.542, 7.846], [2.84, 6.014, 7.953], [1.734, 2.867, 8.179], [5.968, 7.706, 8.272], [5.777, 4.177, 9.315], [6.238, 8.998, 9.843], [3.061, 5.395, 9.739], [1.594, 10.078, 9.877], [4.501, 10.185, 10.033], [1.702, 2.588, 10.283], [6.211, 1.09, 10.343], [6.177, 3.193, 10.91], [2.986, 8.679, 10.866], [1.113, 7.678, 10.824], [4.876, 7.74, 10.949], [2.973, 4.095, 11.093], [4.209, 2.329, 11.129], [1.415, 0.58, 11.344], [4.753, 0.391, 11.658], [1.063, 4.717, 11.842], [6.252, 6.41, 11.909], [4.907, 4.74, 11.934], [6.43, 10.264, 11.938], [2.956, 10.476, 12.006], [1.677, 7.672, 13.507], [4.454, 7.721, 13.525], [2.92, 2.068, 13.524], [6.47, 1.988, 13.532], [1.406, 4.372, 14.015], [4.659, 4.333, 14.026], [6.334, 9.892, 13.984], [3.07, 10.065, 14.118], [3.063, 6.604, 15.484], [4.709, 1.01, 15.372], [6.292, 6.632, 15.32], [1.47, 1.038, 15.518], [3.122, 3.229, 16.262], [4.715, 8.906, 16.205], [6.267, 3.232, 16.193], [1.44, 8.906, 16.22], [3.092, -0.47, 17.643], [4.704, 5.121, 17.563], [6.316, -0.482, 17.617], [1.435, 5.097, 17.527], [3.081, 7.65, 18.458], [4.69, 1.991, 18.608], [6.308, 7.674, 18.432], [1.466, 1.992, 18.636], [3.164, 4.031, 19.848], [4.634, 9.633, 19.883], [6.194, 4.02, 19.845], [1.536, 9.631, 19.858], [3.119, 0.567, 20.95], [4.709, 6.231, 20.671], [6.296, 0.498, 20.804], [1.453, 6.218, 20.522]]}, "structure_relaxed_in_r2scan": {"lattice_angstrom": [[6.478, 0.0, 0.0], [0.0, 11.219, 0.0], [-2.111, 3.435, 38.64]], "species": ["Zr", "Zr", "Zr", "Zr", "O", "Pd", "Pd", "Pd", "Pd", "Pd", "Zr", "Zr", "Zr", "Zr", "Zr", "O", "O", "O", "O", "O", "O", "O", "Zr", "Zr", "Zr", "O", "Zn", "Zn", "Zn", "Zn", "Zn", "Zn", "Zn", "Zn", "O", "O", "O", "O", "O", "O", "O", "O", "Zn", "Zn", "Zn", "Zn", "Zn", "Zn", "Zn", "Zn", "O", "O", "O", "O", "O", "O", "O", "O", "Zn", "Zn", "Zn", "Zn", "Zn", "Zn", "Zn", "Zn", "O", "O", "O", "O", "O", "O", "O", "O", "Zn", "Zn", "Zn", "Zn", "Zn", "Zn", "Zn", "Zn", "O", "O", "O", "O", "O", "O", "O", "O", "Zn", "Zn", "Zn", "Zn", "Zn", "Zn", "Zn", "Zn", "O", "O", "O", "O", "O", "O", "O", "O", "Zn", "Zn", "Zn", "Zn", "Zn", "Zn", "Zn", "Zn", "O", "O", "O", "O", "O", "O", "O", "O", "Zn", "Zn", "Zn", "Zn", "Zn", "Zn", "Zn", "Zn", "Zn", "Zn", "Zn", "O", "O", "O", "Zn", "Zn", "Zn", "Zn", "Zn", "O", "O", "Zr", "O", "O", "O", "O", "O", "Zr", "Zr", "O", "O", "Zr", "O", "Zr", "Zr", "O", "Zr", "O", "O", "O", "Pd", "Pd", "Pd", "Pd", "Zr", "Zr", "Zr", "Zr", "Zr", "Zr", "Zr", "Zr", "Pd", "Pd", "Pd", "Pd", "Zr", "Zr", "Zr", "Zr", "Zr", "Zr", "Zr", "Zr", "Pd", "Pd", "Pd", "Pd", "Zr", "Zr", "Zr", "Zr"], "cartesian_positions_angstrom": [[3.515, 10.674, -16.838], [5.227, 4.745, -16.731], [1.994, 4.782, -16.72], [0.314, 10.671, -16.49], [5.092, 9.574, -16.026], [3.712, 6.676, -15.86], [2.128, 1.632, -15.999], [5.138, 1.672, -16.023], [0.28, 6.619, -15.692], [1.859, 8.865, -15.385], [0.415, 3.187, -14.454], [4.348, 8.758, -14.205], [3.766, 3.258, -14.153], [2.21, 6.098, -13.558], [2.165, 0.28, -13.538], [4.006, 10.539, -13.316], [0.33, 10.361, -13.351], [2.506, 8.235, -13.239], [0.777, 1.714, -13.023], [3.538, 1.745, -12.823], [3.641, 4.909, -12.845], [5.323, 7.915, -12.716], [5.545, 5.794, -13.032], [5.399, 0.733, -12.63], [0.754, 8.648, -12.194], [0.861, 6.579, -12.137], [-0.335, 3.418, -11.664], [3.413, 0.864, -10.115], [5.276, 10.203, -10.128], [3.217, 8.264, -10.004], [1.551, 10.268, -10.096], [6.145, 1.518, -10.027], [5.212, 5.164, -10.052], [5.804, 7.727, -9.852], [3.248, 1.783, -8.307], [3.175, 7.521, -8.117], [4.841, 4.686, -8.212], [4.89, 10.255, -8.097], [6.447, 1.82, -8.157], [1.595, 4.645, -8.103], [1.609, 10.274, -8.09], [6.388, 7.447, -8.001], [1.647, 2.797, -7.663], [3.166, 5.6, -7.611], [4.802, 2.808, -7.601], [1.538, 8.391, -7.476], [3.251, 11.189, -7.482], [0.038, 5.536, -7.479], [0.006, -0.016, -7.431], [4.77, 8.411, -7.379], [-0.002, 0.007, -5.483], [3.237, 11.218, -5.527], [1.622, 2.772, -5.608], [6.464, 5.583, -5.497], [4.84, 2.797, -5.606], [3.234, 5.602, -5.576], [1.595, 8.412, -5.505], [4.828, 8.414, -5.446], [4.853, 10.295, -4.885], [1.622, 10.279, -4.895], [6.474, 1.905, -4.927], [4.83, 4.661, -4.922], [3.227, 1.882, -4.919], [1.629, 4.638, -4.947], [6.461, 7.449, -4.9], [3.2, 7.439, -4.9], [4.858, 10.284, -2.929], [1.619, 10.284, -2.929], [6.478, 1.87, -2.929], [4.858, 4.675, -2.929], [3.239, 1.87, -2.929], [1.619, 4.675, -2.929], [6.478, 7.48, -2.929], [3.239, 7.48, -2.929], [0.0, 0.0, -2.296], [3.239, 11.219, -2.296], [1.619, 2.805, -2.296], [6.478, 5.61, -2.296], [4.858, 2.805, -2.296], [3.239, 5.61, -2.296], [1.619, 8.415, -2.296], [4.858, 8.415, -2.296], [0.0, 0.0, -0.316], [3.239, 11.219, -0.316], [1.619, 2.805, -0.316], [6.478, 5.61, -0.316], [4.858, 2.805, -0.316], [3.239, 5.61, -0.316], [1.619, 8.415, -0.316], [4.858, 8.415, -0.316], [4.858, 10.284, 0.316], [1.619, 10.284, 0.316], [6.478, 1.87, 0.316], [4.858, 4.675, 0.316], [3.239, 1.87, 0.316], [1.619, 4.675, 0.316], [6.478, 7.48, 0.316], [3.239, 7.48, 0.316], [4.858, 10.284, 2.296], [1.619, 10.284, 2.296], [6.478, 1.87, 2.296], [4.858, 4.675, 2.296], [3.239, 1.87, 2.296], [1.619, 4.675, 2.296], [6.478, 7.48, 2.296], [3.239, 7.48, 2.296], [0.0, 0.0, 2.929], [3.239, 11.219, 2.929], [1.619, 2.805, 2.929], [6.478, 5.61, 2.929], [4.858, 2.805, 2.929], [3.239, 5.61, 2.929], [1.619, 8.415, 2.929], [4.858, 8.415, 2.929], [0.044, 0.044, 4.9], [3.24, 11.24, 4.906], [1.693, 2.87, 4.916], [6.448, 5.686, 4.903], [4.867, 2.887, 4.89], [3.257, 5.613, 4.879], [1.612, 8.432, 4.957], [4.789, 8.489, 4.97], [4.869, 10.361, 5.694], [1.663, 10.303, 5.594], [6.506, 1.982, 5.409], [4.838, 4.752, 5.762], [3.296, 1.889, 5.549], [1.605, 4.752, 5.523], [6.417, 7.554, 5.344], [3.19, 7.398, 5.702], [0.168, 11.317, 7.467], [3.906, 8.308, 7.882], [2.083, 9.876, 8.165], [0.125, 2.041, 7.425], [1.428, 4.892, 7.494], [3.472, 1.936, 7.563], [4.986, 3.213, 7.791], [4.194, 11.247, 7.942], [6.01, 5.635, 7.942], [2.821, 6.118, 8.027], [1.786, 2.928, 7.994], [5.791, 7.744, 8.202], [5.505, 4.358, 9.42], [6.002, 8.909, 9.865], [3.076, 6.077, 10.039], [1.461, 9.774, 10.058], [4.875, 10.674, 9.741], [1.79, 3.23, 9.899], [6.679, 1.214, 10.609], [6.4, 3.245, 10.837], [2.727, 8.107, 10.847], [0.828, 7.354, 10.527], [4.8, 7.842, 11.12], [3.162, 4.252, 10.937], [4.365, 2.396, 10.793], [1.396, 0.071, 11.735], [4.767, 0.531, 11.523], [1.204, 4.738, 11.89], [6.256, 6.372, 11.948], [5.007, 4.698, 12.02], [6.195, 10.147, 12.028], [3.231, 10.238, 11.898], [1.668, 7.623, 13.514], [4.424, 7.584, 13.529], [2.96, 1.972, 13.403], [6.361, 1.976, 13.554], [1.45, 4.305, 13.961], [4.703, 4.235, 14.046], [6.306, 9.807, 14.089], [3.106, 9.944, 14.034], [3.068, 6.439, 15.48], [4.676, 0.911, 15.402], [6.302, 6.49, 15.374], [1.48, 0.876, 15.389], [3.049, 3.137, 16.177], [4.632, 8.796, 16.154], [6.348, 3.105, 16.249], [1.509, 8.783, 16.167], [3.071, -0.617, 17.625], [4.724, 4.963, 17.574], [6.301, -0.606, 17.559], [1.445, 4.961, 17.564], [3.096, 7.477, 18.416], [4.665, 1.833, 18.592], [6.335, 7.525, 18.391], [1.45, 1.84, 18.58], [3.159, 3.837, 19.868], [4.656, 9.453, 19.848], [6.175, 3.788, 19.924], [1.514, 9.439, 19.86], [3.084, 0.371, 20.887], [4.734, 6.053, 20.612], [6.303, 0.31, 20.733], [1.467, 6.044, 20.523]]}}, {"contact_face": "(110)", "contact_strains_percent": [0.1, -5.0], "area_angstrom2": 72.7, "formula": "O74Pd15Zn64Zr36", "electron_barrier_eV": -0.24, "hole_barrier_eV": 2.73, "interface_energy_J_per_m2": -3.95, "rough_electron_barrier_at_the_opposite_face_eV": -0.14, "depth_of_the_deepest_atom_whose_bonding_differs_from_the_bulks_angstrom": 5.3, "k_mesh": [6, 2, 1], "largest_force_eV_per_angstrom": 0.054, "relaxation_settled": true, "thickest_mixed_layer_angstrom": 2.9, "contact_atoms": 51, "contact_atoms_over_3.6_angstrom_from_the_semiconductors": 20, "structure_from_the_learned_potential": {"lattice_angstrom": [[0.0, 5.61, 0.0], [-12.955, 0.0, 0.0], [-4.456, 0.4, 36.136]], "species": ["Pd", "Zr", "Zr", "Pd", "Zr", "Zr", "Zr", "Pd", "Zr", "O", "O", "O", "O", "O", "Pd", "Zr", "Zr", "Zr", "Zr", "Zr", "Zr", "O", "O", "O", "O", "O", "Zn", "Zn", "Zn", "Zn", "Zn", "Zn", "Zn", "Zn", "O", "O", "O", "O", "O", "O", "O", "O", "Zn", "Zn", "Zn", "Zn", "Zn", "Zn", "Zn", "Zn", "O", "O", "O", "O", "O", "O", "O", "O", "Zn", "Zn", "Zn", "Zn", "Zn", "Zn", "Zn", "Zn", "O", "O", "O", "O", "O", "O", "O", "O", "Zn", "Zn", "Zn", "Zn", "Zn", "Zn", "Zn", "Zn", "O", "O", "O", "O", "O", "O", "O", "O", "Zn", "Zn", "Zn", "Zn", "Zn", "Zn", "Zn", "Zn", "O", "O", "O", "O", "O", "O", "O", "O", "Zn", "Zn", "Zn", "Zn", "Zn", "Zn", "Zn", "Zn", "O", "O", "O", "O", "O", "O", "O", "O", "Zn", "Zn", "Zn", "Zn", "Zn", "Zn", "Zn", "Zn", "Zn", "Zn", "Zn", "Zn", "O", "O", "O", "Zn", "Zn", "Zn", "O", "O", "Zn", "O", "O", "O", "O", "Zr", "O", "Zr", "O", "O", "Zr", "Zr", "Zr", "Zr", "O", "Pd", "O", "Pd", "O", "O", "Zr", "Zr", "Zr", "Zr", "Zr", "Zr", "Pd", "Pd", "Pd", "Zr", "Zr", "Zr", "Zr", "Zr", "Zr", "Pd", "Pd", "Pd", "Zr", "Zr", "Zr", "Zr", "Zr", "Zr", "Pd", "Pd", "Pd"], "cartesian_positions_angstrom": [[-9.42, 1.705, -15.265], [-10.906, 4.312, -15.046], [-8.003, 4.911, -15.073], [-1.146, 3.554, -15.019], [-2.412, 0.361, -14.894], [-6.743, 2.19, -14.968], [-3.846, 2.969, -14.905], [-5.194, 5.411, -14.866], [-12.29, 1.525, -14.708], [-0.851, 0.722, -13.493], [-11.432, 0.096, -13.397], [-11.386, 3.049, -13.319], [-7.952, 4.866, -12.942], [-7.055, 2.185, -12.887], [-3.231, 4.261, -12.677], [-9.293, 3.079, -12.614], [-12.886, 4.493, -12.505], [-4.953, 1.314, -12.411], [-9.674, 0.236, -12.36], [-6.176, 4.041, -12.317], [-1.788, 1.734, -12.013], [-0.39, 2.976, -11.143], [-5.997, 0.052, -11.016], [-3.404, 1.073, -10.976], [-0.691, 0.188, -10.97], [-5.51, 2.712, -10.864], [-10.923, 4.755, -10.121], [-12.229, 1.554, -10.145], [-7.129, 1.697, -10.126], [-1.846, 4.43, -10.11], [-4.358, 5.042, -10.043], [-9.691, 1.711, -10.04], [-8.384, 4.442, -10.026], [-3.655, 2.716, -9.898], [-12.911, 1.827, -8.279], [-11.308, 4.634, -8.204], [-6.536, 1.855, -8.211], [-1.593, 4.659, -8.179], [-4.824, 4.748, -8.168], [-3.31, 1.949, -8.129], [-8.081, 4.644, -8.117], [-9.718, 1.854, -8.071], [-12.932, 5.589, -7.554], [-1.572, 2.76, -7.558], [-6.468, 0.012, -7.519], [-11.363, 2.788, -7.498], [-3.177, 0.065, -7.488], [-9.712, 5.587, -7.461], [-8.104, 2.781, -7.441], [-4.977, 2.851, -7.482], [-9.72, -0.011, -5.519], [-11.351, 2.8, -5.544], [-6.473, 0.003, -5.557], [-8.1, 2.802, -5.501], [-3.22, 0.016, -5.542], [-4.876, 2.822, -5.541], [0.005, -0.007, -5.586], [-1.607, 2.796, -5.588], [-11.35, 4.666, -4.892], [-0.011, 1.85, -4.898], [-8.086, 4.68, -4.887], [-9.733, 1.867, -4.891], [-4.847, 4.695, -4.896], [-6.477, 1.862, -4.882], [-1.607, 4.661, -4.908], [-3.237, 1.893, -4.906], [-11.336, 4.675, -2.929], [0.0, 1.87, -2.929], [-8.097, 4.675, -2.929], [-9.716, 1.87, -2.929], [-4.858, 4.675, -2.929], [-6.478, 1.87, -2.929], [-1.619, 4.675, -2.929], [-3.239, 1.87, -2.929], [-9.716, 0.0, -2.296], [-11.336, 2.805, -2.296], [-6.478, 0.0, -2.296], [-8.097, 2.805, -2.296], [-3.239, 0.0, -2.296], [-4.858, 2.805, -2.296], [0.0, 0.0, -2.296], [-1.619, 2.805, -2.296], [-9.716, 0.0, -0.316], [-11.336, 2.805, -0.316], [-6.478, 0.0, -0.316], [-8.097, 2.805, -0.316], [-3.239, 0.0, -0.316], [-4.858, 2.805, -0.316], [0.0, 0.0, -0.316], [-1.619, 2.805, -0.316], [-11.336, 4.675, 0.316], [0.0, 1.87, 0.316], [-8.097, 4.675, 0.316], [-9.716, 1.87, 0.316], [-4.858, 4.675, 0.316], [-6.478, 1.87, 0.316], [-1.619, 4.675, 0.316], [-3.239, 1.87, 0.316], [-11.336, 4.675, 2.296], [0.0, 1.87, 2.296], [-8.097, 4.675, 2.296], [-9.716, 1.87, 2.296], [-4.858, 4.675, 2.296], [-6.478, 1.87, 2.296], [-1.619, 4.675, 2.296], [-3.239, 1.87, 2.296], [-9.716, 0.0, 2.929], [-11.336, 2.805, 2.929], [-6.478, 0.0, 2.929], [-8.097, 2.805, 2.929], [-3.239, 0.0, 2.929], [-4.858, 2.805, 2.929], [0.0, 0.0, 2.929], [-1.619, 2.805, 2.929], [-9.681, -0.065, 4.949], [-11.26, 2.724, 4.991], [-6.546, 0.137, 4.95], [-8.076, 2.814, 4.902], [-3.325, 0.034, 4.926], [-4.871, 2.874, 4.918], [-0.005, -0.056, 4.906], [-1.604, 2.783, 4.89], [-11.302, 4.614, 5.485], [0.009, 1.852, 5.492], [-8.055, 4.628, 5.714], [-9.573, 1.796, 5.59], [-4.998, 4.732, 5.365], [-6.495, 1.978, 5.748], [-1.689, 4.634, 5.449], [-3.259, 1.957, 5.502], [-6.734, -1.917, 7.836], [-3.1, 5.353, 7.451], [-8.467, 5.299, 8.107], [-7.987, 1.998, 9.27], [-3.276, 1.769, 7.465], [-0.08, 1.621, 7.479], [-9.29, 1.438, 7.634], [-11.171, 1.256, 7.895], [-5.2, 1.732, 7.997], [-13.646, -0.288, 7.517], [-4.958, 4.99, 7.96], [-11.612, 4.845, 7.51], [-1.686, 2.383, 8.44], [-0.761, 3.982, 9.171], [-9.674, 4.658, 9.684], [-11.227, 2.139, 9.706], [-4.798, 1.274, 9.946], [-5.074, 4.9, 10.046], [-1.953, 1.26, 10.092], [-11.615, 4.051, 9.35], [-3.245, 3.942, 10.152], [-12.307, -0.265, 10.74], [-1.537, 5.051, 10.833], [-3.608, 2.188, 11.333], [-8.44, 4.349, 11.23], [-11.346, 1.342, 11.555], [-5.157, 3.654, 11.868], [-6.969, 1.007, 11.406], [-9.854, 0.098, 12.246], [-0.865, 2.427, 12.033], [-9.914, 2.978, 12.16], [-3.161, 0.213, 12.164], [-4.753, -0.188, 13.492], [-8.886, 1.632, 13.544], [-10.447, 4.347, 13.795], [-1.822, 0.671, 13.905], [-5.968, 2.565, 13.574], [-0.393, 3.744, 14.137], [-3.1, 3.11, 14.096], [-7.485, 4.844, 13.978], [-12.053, 1.232, 14.188], [-8.168, 3.424, 16.207], [-12.511, -0.259, 16.393], [-3.973, 1.595, 16.234], [-6.829, 0.76, 16.228], [-11.066, 2.624, 16.298], [-2.629, 4.576, 16.362], [-9.6, 0.227, 16.023], [-1.098, 2.142, 16.299], [-5.388, 3.999, 15.969], [-10.314, 4.4, 18.689], [-1.783, 0.733, 18.67], [-6.037, 2.536, 18.695], [-8.985, 1.666, 18.698], [-0.358, 3.621, 18.651], [-4.707, -0.104, 18.806], [-11.87, 1.224, 18.709], [-3.208, 3.111, 18.854], [-7.518, 4.899, 18.884]]}, "structure_relaxed_in_r2scan": {"lattice_angstrom": [[0.0, 5.61, 0.0], [-12.955, 0.0, 0.0], [-4.463, 0.405, 36.143]], "species": ["Pd", "Zr", "Zr", "Pd", "Zr", "Zr", "Zr", "Pd", "Zr", "O", "O", "O", "O", "O", "Pd", "Zr", "Zr", "Zr", "Zr", "Zr", "Zr", "O", "O", "O", "O", "O", "Zn", "Zn", "Zn", "Zn", "Zn", "Zn", "Zn", "Zn", "O", "O", "O", "O", "O", "O", "O", "O", "Zn", "Zn", "Zn", "Zn", "Zn", "Zn", "Zn", "Zn", "O", "O", "O", "O", "O", "O", "O", "O", "Zn", "Zn", "Zn", "Zn", "Zn", "Zn", "Zn", "Zn", "O", "O", "O", "O", "O", "O", "O", "O", "Zn", "Zn", "Zn", "Zn", "Zn", "Zn", "Zn", "Zn", "O", "O", "O", "O", "O", "O", "O", "O", "Zn", "Zn", "Zn", "Zn", "Zn", "Zn", "Zn", "Zn", "O", "O", "O", "O", "O", "O", "O", "O", "Zn", "Zn", "Zn", "Zn", "Zn", "Zn", "Zn", "Zn", "O", "O", "O", "O", "O", "O", "O", "O", "Zn", "Zn", "Zn", "Zn", "Zn", "Zn", "Zn", "Zn", "Zn", "Zn", "Zn", "Zn", "O", "O", "O", "Zn", "Zn", "Zn", "O", "O", "Zn", "O", "O", "O", "O", "Zr", "O", "Zr", "O", "O", "Zr", "Zr", "Zr", "Zr", "O", "Pd", "O", "Pd", "O", "O", "Zr", "Zr", "Zr", "Zr", "Zr", "Zr", "Pd", "Pd", "Pd", "Zr", "Zr", "Zr", "Zr", "Zr", "Zr", "Pd", "Pd", "Pd", "Zr", "Zr", "Zr", "Zr", "Zr", "Zr", "Pd", "Pd", "Pd"], "cartesian_positions_angstrom": [[-9.449, 1.7, -15.281], [-10.97, 4.299, -15.012], [-8.008, 4.871, -15.06], [-1.225, 3.564, -14.94], [-2.378, 0.379, -14.859], [-6.764, 2.124, -14.919], [-3.892, 2.97, -14.814], [-5.146, 5.438, -14.931], [-12.298, 1.497, -14.771], [-0.863, 0.759, -13.446], [-11.453, 0.106, -13.383], [-11.49, 3.053, -13.283], [-7.907, 4.795, -13.019], [-7.169, 2.178, -12.878], [-3.233, 4.258, -12.569], [-9.444, 3.095, -12.505], [-12.92, 4.525, -12.498], [-4.936, 1.242, -12.408], [-9.638, 0.213, -12.403], [-6.183, 3.965, -12.267], [-1.78, 1.745, -11.957], [-0.431, 3.037, -11.064], [-6.038, 0.002, -10.986], [-3.401, 1.116, -10.899], [-0.648, 0.239, -10.922], [-5.549, 2.651, -10.816], [-10.998, 4.667, -10.172], [-12.17, 1.645, -10.164], [-7.167, 1.677, -10.123], [-1.821, 4.437, -10.117], [-4.337, 5.108, -10.059], [-9.655, 1.676, -9.975], [-8.376, 4.463, -10.022], [-3.718, 2.782, -9.913], [-12.909, 1.846, -8.252], [-11.303, 4.633, -8.213], [-6.521, 1.852, -8.17], [-1.589, 4.674, -8.157], [-4.82, 4.749, -8.159], [-3.306, 1.958, -8.121], [-8.084, 4.628, -8.093], [-9.721, 1.834, -7.998], [-12.919, 5.606, -7.581], [-1.58, 2.774, -7.576], [-6.469, 0.006, -7.529], [-11.362, 2.793, -7.492], [-3.178, 0.068, -7.503], [-9.715, 5.559, -7.455], [-8.092, 2.767, -7.435], [-4.962, 2.854, -7.485], [-9.719, -0.022, -5.502], [-11.35, 2.801, -5.525], [-6.47, -0.002, -5.546], [-8.096, 2.796, -5.48], [-3.217, 0.017, -5.536], [-4.872, 2.824, -5.526], [0.011, -0.004, -5.585], [-1.605, 2.8, -5.58], [-11.352, 4.667, -4.895], [-0.011, 1.851, -4.907], [-8.08, 4.674, -4.892], [-9.731, 1.861, -4.9], [-4.842, 4.697, -4.903], [-6.471, 1.857, -4.889], [-1.6, 4.666, -4.921], [-3.232, 1.895, -4.915], [-11.336, 4.675, -2.929], [0.0, 1.87, -2.929], [-8.097, 4.675, -2.929], [-9.716, 1.87, -2.929], [-4.858, 4.675, -2.929], [-6.478, 1.87, -2.929], [-1.619, 4.675, -2.929], [-3.239, 1.87, -2.929], [-9.716, 0.0, -2.296], [-11.336, 2.805, -2.296], [-6.478, 0.0, -2.296], [-8.097, 2.805, -2.296], [-3.239, 0.0, -2.296], [-4.858, 2.805, -2.296], [0.0, 0.0, -2.296], [-1.619, 2.805, -2.296], [-9.716, 0.0, -0.316], [-11.336, 2.805, -0.316], [-6.478, 0.0, -0.316], [-8.097, 2.805, -0.316], [-3.239, 0.0, -0.316], [-4.858, 2.805, -0.316], [0.0, 0.0, -0.316], [-1.619, 2.805, -0.316], [-11.336, 4.675, 0.316], [0.0, 1.87, 0.316], [-8.097, 4.675, 0.316], [-9.716, 1.87, 0.316], [-4.858, 4.675, 0.316], [-6.478, 1.87, 0.316], [-1.619, 4.675, 0.316], [-3.239, 1.87, 0.316], [-11.336, 4.675, 2.296], [0.0, 1.87, 2.296], [-8.097, 4.675, 2.296], [-9.716, 1.87, 2.296], [-4.858, 4.675, 2.296], [-6.478, 1.87, 2.296], [-1.619, 4.675, 2.296], [-3.239, 1.87, 2.296], [-9.716, 0.0, 2.929], [-11.336, 2.805, 2.929], [-6.478, 0.0, 2.929], [-8.097, 2.805, 2.929], [-3.239, 0.0, 2.929], [-4.858, 2.805, 2.929], [0.0, 0.0, 2.929], [-1.619, 2.805, 2.929], [-9.677, -0.092, 4.907], [-11.291, 2.723, 4.947], [-6.538, 0.122, 4.937], [-8.067, 2.832, 4.889], [-3.354, 0.016, 4.914], [-4.86, 2.9, 4.896], [-0.004, -0.07, 4.887], [-1.597, 2.794, 4.875], [-11.285, 4.607, 5.508], [0.001, 1.835, 5.505], [-8.078, 4.658, 5.761], [-9.585, 1.798, 5.554], [-5.027, 4.72, 5.587], [-6.483, 1.969, 5.694], [-1.702, 4.647, 5.465], [-3.257, 1.947, 5.468], [-6.911, -1.894, 7.816], [-3.051, 5.397, 7.46], [-8.357, 5.683, 8.286], [-7.15, 2.091, 9.658], [-3.216, 1.79, 7.424], [-0.108, 1.566, 7.468], [-9.431, 1.465, 7.465], [-11.216, 1.281, 7.907], [-5.128, 1.875, 7.891], [-13.609, -0.368, 7.549], [-4.907, 4.902, 7.823], [-11.607, 4.798, 7.499], [-1.651, 2.388, 8.468], [-0.728, 3.975, 9.184], [-9.625, 4.721, 9.733], [-11.217, 2.169, 9.729], [-4.664, 1.226, 9.793], [-5.104, 4.879, 9.936], [-1.942, 1.282, 10.085], [-11.524, 4.091, 9.364], [-3.262, 4.005, 10.13], [-12.304, -0.184, 10.68], [-1.502, 5.088, 10.812], [-3.643, 2.188, 11.311], [-8.433, 4.338, 11.315], [-11.346, 1.368, 11.569], [-5.1, 3.682, 11.893], [-6.917, 0.848, 11.707], [-9.879, 0.102, 12.294], [-0.889, 2.474, 12.031], [-9.93, 2.979, 12.208], [-3.08, 0.265, 12.199], [-4.734, -0.262, 13.418], [-8.918, 1.631, 13.627], [-10.435, 4.326, 13.846], [-1.816, 0.699, 13.916], [-5.979, 2.514, 13.617], [-0.423, 3.699, 14.189], [-3.157, 3.045, 14.195], [-7.496, 4.827, 14.054], [-12.09, 1.21, 14.23], [-8.16, 3.371, 16.256], [-12.475, -0.26, 16.441], [-4.024, 1.576, 16.297], [-6.856, 0.702, 16.324], [-11.077, 2.593, 16.341], [-2.632, 4.584, 16.396], [-9.549, 0.172, 16.066], [-1.166, 2.114, 16.363], [-5.391, 3.992, 15.995], [-10.294, 4.368, 18.731], [-1.819, 0.694, 18.701], [-6.037, 2.565, 18.743], [-8.99, 1.682, 18.751], [-0.349, 3.589, 18.686], [-4.739, -0.129, 18.861], [-11.88, 1.183, 18.762], [-3.155, 3.1, 18.845], [-7.56, 4.902, 18.958]]}}], "notes_on_the_results": {"notes": ["in cells 1 and 2 one or more of the contact's atoms have at least four O neighbours, as in their oxide, which the mixed layer's thickness can miss; the barrier is that of this reacted interface", "in cells 1 and 2 the two interfaces together hold much more O than the semiconductor's formula gives, as the search could add and remove atoms; a real contact with less O to draw on could have another barrier", "at electron barriers under 0.37 eV the Fermi level is inside r²SCAN's own conduction band, whose electrons may hold the barrier up", "in all of its cells the two crystals have mixed, so the interface isn't abrupt: the barrier there is that of the mixed layer found, and not of the contact's own crystal and face, and the interface energy includes the heat of that reaction, as far as this thin cell and short search let it go", "the search could add or remove atoms at the chemical potentials given, as if from a reservoir, and the interface energy includes what that gained; had the two crystals been their only source, with pure elements left over, the same cells would give −2.06 J/m², or less if those elements reacted in turn"]}, "run_times": ["structure search with the learned potential PET-MAD, 2 runs (189 to 194 atoms): 694 to 907 s each on 16 vCPUs (AMD EPYC, Intel Xeon).", "r²SCAN relaxation in our DFT code, 2 runs (189 to 194 atoms): 407 to 416 s each on 16 vCPUs (AMD EPYC).", "r²SCAN single point in our DFT code (194 atoms): 586 s on 16 vCPUs (AMD EPYC).", "r²SCAN single point in our DFT code (189 atoms): 197 s on 16 vCPUs (AMD EPYC)."]}